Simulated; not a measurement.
{"formula": "Li5La5Si4N12", "space_group": "P-4b2", "property": "point defect", "of": {"defect": "Zr on La's site", "site": ["La", "2d", 0, 0.5, 0.5]}, "method": {"name": "DD-RSH-CAM supercell at one k-point, with the atoms held where r²SCAN left them after a search in PBEsol, and corrected for its size", "program": "VASP 6.6.1, with our DFT code for the band gap and the permittivities, and pydefect 0.10.1 for the correction", "known_error": "Seventeen donors' levels were 0.19 eV from measured ones on average, but the six deeper than 0.1 eV were 0.4 off and the worst 1.7."}, "notes": ["Charges from +1 to −1 were calculated, in a supercell of 104 atoms whose images lie 11.2 Å apart. There, at one mean-value k-point, away from Γ, VASP relaxed twelve defect structures with PBEsol, and then, with r²SCAN, the best at each charge that the defect held. A relaxation stops, often at its first step in the second functional, once it is predicted to gain under 4 meV more in the first or 8 meV in the second, and that gain is counted. One that runs out of steps may have up to 50 meV left. The size correction (after Kumagai and Oba) uses a static permittivity of 17.3 to 18.5 by axis. Of two sites it is on the one that is lowest at a charge of +1, by 0.17 eV in PBEsol. Its other charges were started only there, and on another site its levels may differ.", "VASP then ran DD-RSH-CAM on four of the defect's structures and on the perfect cell, with the atoms held. Those are the states that were stable in r²SCAN or might become so, with any other spin that lay lowest in PBEsol but that neither of the two could hold, and the hybrid hasn't tested any other charge. The valence-band top is the perfect cell's highest level, moved by r²SCAN's step from its k-point to the true top, and the gap of 4.0 eV is DD-RSH-CAM's by our DFT code. DD-RSH-CAM's share of exact exchange falls from 100% at short range to 18% at long range, which is the inverse of the crystal's electronic permittivity, and is half way between at 0.4 Å.", "Where Zr has a partly filled d or f shell, its levels are less sure, since its structures and spins come from semilocal functionals, and a hybrid too can misplace such a shell. Much of the conduction-band bottom lies on La, whose 4f levels r²SCAN misplaces, so the defect's levels are less sure than usual.", "Each charge's spin was chosen at a k-point that splits degenerate levels, and in PBEsol unless another came close there, so a higher one may be the true one. Only the nearest neighbours are listed, so longer bonds may be left out.", "The remaining notes are on the crystal's structure and ground state.", "The gap in r²SCAN is typically 20 to 30% too narrow, by our tests."], "caution": "Some of these results are doubtful; see the notes after them.", "values": {"host_band_gap_eV": 3.99, "stable_charges": [1, -1], "further_charges_may_be_stable": true, "transition_levels": [{"charges": "+1/-1", "above_valence_band_eV": 3.62, "below_conduction_band_eV": 0.38}]}, "structure": {"cell": {"a": 11.043, "c": 5.586}, "sites": [["Li", "2c", 0, 0.5, 0], ["Li", "8i", 0.1153, 0.293, 0.1443], ["La", "2d", 0, 0.5, 0.5], ["La", "8i", 0.1178, 0.8773, 0.2672], ["Si", "8i", 0.1105, 0.7323, 0.7628], ["N", "4g", 0.2128, 0.7128, 0], ["N", "4h", 0.1722, 0.6722, 0.5], ["N", "8i", 0.0301, 0.3325, 0.8051], ["N", "8i", 0.1062, 0.8909, 0.734]], "relaxed_in": "r²SCAN", "starting_structure": "a calculated one from the Materials Project"}, "ground_state": {"method": "r²SCAN", "program": "our DFT code", "energy_above_hull_meV_per_atom": 0, "magnetic_order": "none"}, "notes_on_the_results": {"notes": ["As the Fermi level rises through the gap, the defect's charge goes from +1 to −1. (+1/−1) lies 3.62 eV above the valence-band top and 0.38 eV below the conduction-band bottom. It takes more than one electron at once, but there the charge 0 lies 0.05 eV higher, so near that a negative U isn't shown.", "Counting from the valence-band top, the study from r²SCAN's energies, in HSE06's gap of 3.5 eV, has (+1/0) at 3.20 eV. That puts (+1/0) 0.33 eV below HSE06's conduction-band bottom. That study's energy at a charge of 0 isn't plain r²SCAN's, whose self-interaction tends to spread a carrier. The trapped electron's energy is taken from its orbital, as calculated in the same structure without that carrier.", "At a charge of +1, it has 6 N at 2.25 to 2.60 Å and 2 Li at 2.74 Å, where La had 6 N at 2.54 to 2.69 Å and 2 Li at 2.79 Å. At a charge of −1, it has 4 N at 2.15 to 2.31 Å and 2 Li at 2.66 to 2.94 Å, where La had 6 N at 2.54 to 2.69 Å and 2 Li at 2.79 Å (of which 2 N are now 3.25 to 3.56 Å away), and lies 0.7 Å off the site.", "With self-interaction taken out, the study in r²SCAN traps an electron 0.33 eV from the conduction-band bottom, at a charge of 0. Methods can differ by half an eV or more on such a carrier, even on one structure.", "No starting structure put a second electron into the first one's distortion, so a state with two may lie lower than any here, which would deepen its level or add one."]}, "run_times": {"this_property": ["Our DFT code, r²SCAN DFPT permittivity and Born charges with their ground state (52 atoms, 24 k-points, further k-points of its own for the field's response): 54 s on 16 vCPUs (Intel Xeon).", "Our DFT code, RPA@r²SCAN dielectric matrix at one q-point with its ground state (52 atoms, 2 k-points, 2,841 empty bands, 100 eV screening cutoff): 7.3 min on 16 vCPUs (Intel Xeon).", "Our DFT code, DD-RSH-CAM single point (52 atoms, 12 k-points): 3.2 min on 32 vCPUs (Intel Xeon).", "Our DFT code, DD-RSH-CAM's screened stand-in single point with band energies (52 atoms, 12 k-points, bands at 2 k-points): 6.7 min on 32 vCPUs (Intel Xeon).", "Our DFT code, r²SCAN single point (52 atoms, 12 k-points): 20 s on 4 vCPUs (Intel Xeon).", "Our DFT code, HSE06 single point with band energies (52 atoms, 12 k-points, bands at 2 k-points): 3.7 min on 32 vCPUs (Intel Xeon).", "Our DFT code, r²SCAN single point with band energies (52 atoms, 32 k-points, bands at 4 k-points): 20 s on 16 vCPUs (Intel Xeon).", "Our DFT code, r²SCAN DFPT Γ-point phonons, permittivity and Born charges with their ground state (52 atoms, 24 k-points, further k-points of its own for the field's response): 1.8 min on 16 vCPUs (AMD EPYC).", "pydefect, finite-size charge corrections, 18 runs: 2 to 6 s each on 4 vCPUs (AMD EPYC), summing to 53 s.", "Its runs, timed or not, include those on the perfect crystal, and the semilocal search for the defect's structures."]}}